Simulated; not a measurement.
{"material": "amorphous SiO₂/largely crystalline HfO₂ with an oxide layer of 75% Tb and 25% Y", "family": "dipole layers between amorphous silica and largely crystalline hafnia", "design": {"dopant": "Tb", "codopant": "Y", "share": 25}, "added_cations_1e14_per_cm2": {"Tb": 5.44, "Y": 1.81}, "method": "Learned potentials made this structure. NEP89 quenched the two films, and PET-MAD relaxed them, and then, with every mass set to 25 u, melted the middle of the stack at 5000 K, held it at 3200 K for 4.5 ps, cooled it to 1400 K in 9 ps and then to 100 K, and relaxed it. r²SCAN in our DFT code at 500 eV (PAW, Γ point, dipole correction) then relaxed it for up to 12 steps, towards 0.12 eV/Å. Atoms tagged 0 stayed where the potentials put them, and those tagged 2 moved as one body. The undoped stacks' and crystalline oxides' values were calculated beforehand in our DFT code, with the same PAW files. A threshold shift is the vacuum step of a blank, which is the same stack with a layer of HfO₂, less this stack's. The learned potential is poor for open 4f shells, so it melted Y in place of Tb, and only the DFT relaxation tells the two apart. There Tb is trivalent, with its 4f electrons held in the core, so their levels are left out of the gap.", "check_against_measurements": "This method missed its check: for six elements, differences between mean shifts were 0.32 V off, where 0.25 was allowed and predicting no change gives 0.44. That supports a large change's direction, and not its size. The other quantities are unchecked. No measured shift was compared for Tb. Measured with Y alone, in other stacks: −0.14 V for 0.1 nm of its oxide, and −0.22 V for 0.7 nm (Zheng et al., IEEE Transactions on Electron Devices, 2022).", "limits": "There is no silicon channel, gate metal or fixed charge, and the layer was put at the interface by hand. The potentials have no explicit long-range electrostatics. PET-MAD's energies favour large dipoles more than r²SCAN's do, so it probably exaggerates differences between layers. The slab's free faces can set its gap. The melt's height is fixed by an assumed volume for each oxide, which the added thickness mostly repeats.", "note": "This is one small glass. Its step scatters from glass to glass by 0.6 to 1.2 V, depending on the layer, so only the mean of many is a prediction. A state's shares are as our DFT code divides it among the atoms, and another division would give other shares.", "caution": "Some of these results are doubtful; see the notes after them.", "zero_of_the_shifts": "The blank only adds HfO₂ to HfO₂, which should shift nothing, yet its vacuum step lies 0.26 ± 0.05 V from that of the stack with no layer, for an unknown cause. So the zero of these shifts is unsure by about that much, and those from the blank were mostly more negative than the measured ones.", "threshold_shift_of_all_cells_V": {"mean": -0.45, "standard_error": 0.07, "cells": 126, "mean_from_the_stack_with_no_layer": -0.193}, "r2SCAN": {"vacuum_step_hafnia_less_silica_eV": -0.316, "slab_gap_eV": 4.127, "highest_filled_state_shares": {"Si": 0.0, "O": 0.95, "Hf": 0.03, "Tb": 0.01, "Y": 0.01}, "lowest_empty_state_shares": {"Si": 0.22, "O": 0.69, "Hf": 0.03, "Tb": 0.03, "Y": 0.02}, "threshold_shift_V": -1.462, "largest_force_left_eV_per_angstrom": 0.06, "dopants": {"Tb": {"effective_coordination_number": 5.9, "oxygen_bond_angstrom": 2.28, "share_of_its_oxygens_on_Si": 0.28, "share_of_its_oxygens_on_Hf": 0.76}, "Y": {"effective_coordination_number": 5.89, "oxygen_bond_angstrom": 2.283, "share_of_its_oxygens_on_Si": 0.4, "share_of_its_oxygens_on_Hf": 0.6}}, "Si_O_Si_bridges": 43, "oxygens_on_one_Si": 10, "O_O_bonds": 0}, "structure_from_the_learned_potentials": {"cell_angstrom": [10.5, 10.5, 29.0], "elements": "Si O O Si O O O O O O O O O O Si O O O O Si O Si O Si O O O Si O O Si O Si Si O O O O O Si O O Si Si Si Si Si O O O O O O Si Si O O O Si Si Si Si O O O O O O Si Si O O O O O Hf O O Hf Hf O O O Hf Hf O Hf O Hf O O Hf O O O O O O O O O O Hf Hf O Hf O Hf Hf Hf O O Hf O O O O O O O O Hf O O O O O O Hf O O Hf O Hf Hf O Hf O Hf Hf Hf O O O O O Tb O O Tb O Tb O O Y Tb O O Tb O O Y O Tb", "tags": "01100000110010110111111101010010011001101110101111100110110000110000011012222112121222122211122222122121112111112111221112112121122211112221212211111111111111111111", "positions_angstrom": [[5.218, 5.362, 7.845], [1.762, 5.634, 8.747], [7.964, 3.786, 9.034], [4.324, 3.213, 5.956], [1.137, 1.319, 5.772], [6.629, 0.207, 5.975], [0.399, 10.289, 7.926], [4.559, 6.758, 7.286], [2.636, 3.462, 9.931], [10.428, 6.712, 15.624], [2.836, 3.386, 5.314], [2.194, 7.564, 6.502], [1.245, 8.212, 9.441], [7.838, 1.337, 8.092], [1.56, 4.003, 8.857], [8.846, 6.08, 9.847], [4.456, 1.588, 6.085], [9.323, 8.681, 9.932], [5.486, 7.083, 11.563], [10.02, 2.783, 14.259], [5.321, 5.499, 9.425], [4.149, 10.053, 9.241], [3.085, 0.744, 9.482], [5.369, 2.712, 11.563], [0.028, 6.51, 5.354], [9.941, 0.348, 12.258], [10.154, 7.907, 7.507], [9.464, 7.256, 10.791], [5.563, 3.87, 5.08], [4.366, 4.037, 7.379], [2.692, 1.931, 10.487], [4.326, 9.26, 6.134], [7.028, 4.199, 5.782], [9.204, 4.794, 8.916], [8.973, 7.438, 12.289], [3.38, 8.829, 8.498], [7.637, 2.713, 5.99], [4.749, 9.5, 10.645], [2.221, 6.32, 13.866], [1.472, 2.885, 6.051], [3.159, 6.398, 10.734], [6.23, 9.263, 12.894], [5.044, 8.631, 12.02], [0.607, 7.782, 6.184], [1.75, 6.753, 9.969], [0.201, 0.11, 6.305], [10.182, 1.756, 11.52], [6.1, 2.291, 12.927], [0.369, 1.474, 14.738], [3.901, 2.017, 11.559], [3.713, 8.472, 12.946], [1.792, 2.91, 7.642], [9.182, 0.542, 5.994], [4.713, 5.825, 10.886], [7.737, 2.243, 9.463], [9.522, 5.233, 7.403], [6.292, 2.269, 10.261], [1.184, 1.611, 10.932], [10.381, 8.952, 8.739], [7.81, 1.194, 6.49], [5.103, 0.162, 6.526], [3.623, 8.076, 7.073], [0.02, 3.941, 9.401], [8.959, 1.84, 10.452], [5.194, 0.178, 8.134], [0.514, 9.245, 5.47], [6.644, 5.122, 7.077], [0.252, 3.848, 5.578], [9.777, 5.136, 5.816], [2.707, 7.877, 14.082], [0.515, 6.572, 11.085], [8.309, 4.967, 5.094], [1.294, 8.71, 13.85], [5.372, 8.49, 22.095], [5.373, 5.771, 21.911], [1.875, 7.025, 23.492], [1.874, 5.772, 21.911], [5.084, 2.088, 18.63], [8.801, 0.221, 19.757], [5.37, 1.77, 23.484], [1.625, 4.684, 18.152], [3.62, 0.477, 23.849], [3.72, 7.17, 19.846], [7.121, 9.607, 22.381], [0.122, 4.362, 22.398], [1.869, 3.245, 22.102], [5.518, 6.022, 19.71], [7.118, 2.917, 23.918], [8.869, 1.77, 23.486], [8.872, 3.248, 22.105], [8.435, 2.487, 14.369], [6.896, 2.861, 17.697], [5.48, 9.749, 18.212], [7.121, 8.171, 23.914], [1.865, 0.521, 21.897], [8.876, 5.776, 21.917], [8.868, 0.523, 21.898], [1.874, 8.492, 22.094], [10.292, 1.624, 19.649], [0.119, 2.916, 23.92], [5.37, 0.519, 21.896], [6.525, 1.67, 16.263], [3.622, 4.36, 22.391], [1.978, 6.073, 19.768], [0.093, 9.7, 20.226], [8.957, 5.334, 16.212], [3.623, 8.173, 23.913], [1.661, 0.486, 19.663], [6.936, 8.524, 17.502], [10.479, 10.181, 13.986], [9.452, 6.122, 17.994], [3.586, 10.226, 20.086], [5.372, 7.023, 23.493], [5.682, 4.631, 18.189], [5.252, 7.16, 17.714], [5.78, 6.066, 14.354], [7.118, 0.475, 23.853], [3.625, 5.728, 23.866], [7.197, 4.735, 20.303], [7.013, 4.327, 16.048], [0.035, 4.159, 14.998], [3.623, 9.608, 22.377], [7.476, 1.597, 19.184], [1.963, 2.143, 18.574], [7.123, 5.728, 23.871], [7.212, 7.178, 19.42], [8.873, 8.494, 22.103], [1.931, 7.138, 17.973], [8.812, 5.992, 19.873], [5.372, 3.244, 22.099], [0.13, 5.729, 23.874], [1.868, 1.77, 23.485], [0.169, 7.047, 20.036], [5.518, 0.51, 19.721], [5.53, 5.744, 16.303], [7.088, 9.815, 20.355], [0.124, 9.61, 22.379], [0.117, 0.475, 23.854], [8.875, 7.027, 23.499], [0.183, 3.304, 18.664], [7.121, 4.362, 22.396], [10.46, 4.459, 20.242], [3.62, 2.917, 23.914], [0.127, 8.173, 23.913], [7.534, 6.876, 16.341], [3.806, 4.721, 16.297], [0.04, 6.156, 13.477], [1.663, 9.814, 18.082], [5.136, 4.402, 11.684], [6.968, 0.553, 14.52], [9.016, 3.529, 17.536], [1.976, 5.912, 16.15], [6.498, 9.186, 15.705], [8.753, 9.613, 14.54], [7.368, 7.717, 14.154], [0.066, 8.247, 18.2], [3.598, 4.623, 20.174], [3.173, 7.888, 15.645], [3.557, 8.628, 18.05], [8.68, 9.467, 18.106], [10.246, 3.008, 12.596], [6.882, 4.178, 13.859], [8.488, 5.592, 14.105], [3.602, 3.562, 18.233]]}, "structure_after_r2SCAN": {"cell_angstrom": [10.5, 10.5, 29.0], "elements": "Si O O Si O O O O O O O O O O Si O O O O Si O Si O Si O O O Si O O Si O Si Si O O O O O Si O O Si Si Si Si Si O O O O O O Si Si O O O Si Si Si Si O O O O O O Si Si O O O O O Hf O O Hf Hf O O O Hf Hf O Hf O Hf O O Hf O O O O O O O O O O Hf Hf O Hf O Hf Hf Hf O O Hf O O O O O O O O Hf O O O O O O Hf O O Hf O Hf Hf O Hf O Hf Hf Hf O O O O O Tb O O Tb O Tb O O Y Tb O O Tb O O Y O Tb", "tags": "01100000110010110111111101010010011001101110101111100110110000110000011012222112121222122211122222122121112111112111221112112121122211112221212211111111111111111111", "positions_angstrom": [[5.218, 5.362, 7.845], [1.716, 5.646, 8.688], [7.934, 3.769, 9.022], [4.324, 3.213, 5.956], [1.137, 1.319, 5.772], [6.629, 0.207, 5.975], [0.399, 10.289, 7.926], [4.559, 6.758, 7.286], [2.591, 3.483, 9.912], [10.022, 6.692, 15.294], [2.836, 3.386, 5.314], [2.194, 7.564, 6.502], [1.238, 8.232, 9.447], [7.838, 1.337, 8.092], [1.518, 4.021, 8.838], [8.747, 6.088, 9.779], [4.456, 1.588, 6.085], [9.289, 8.693, 9.897], [5.42, 7.095, 11.458], [9.816, 2.75, 14.278], [5.304, 5.47, 9.417], [4.108, 10.084, 9.22], [3.012, 0.762, 9.398], [5.267, 2.671, 11.466], [0.028, 6.51, 5.354], [9.989, 0.34, 12.294], [10.154, 7.907, 7.507], [9.386, 7.251, 10.725], [5.563, 3.87, 5.08], [4.366, 4.037, 7.379], [2.602, 1.933, 10.422], [4.326, 9.26, 6.134], [7.028, 4.199, 5.782], [9.162, 4.788, 8.902], [8.877, 7.37, 12.218], [3.38, 8.829, 8.498], [7.637, 2.713, 5.99], [4.671, 9.551, 10.633], [1.852, 6.466, 13.69], [1.472, 2.885, 6.051], [3.09, 6.352, 10.696], [6.15, 9.253, 12.807], [4.956, 8.616, 11.961], [0.607, 7.782, 6.184], [1.694, 6.742, 9.937], [0.201, 0.11, 6.305], [10.119, 1.746, 11.537], [5.998, 2.21, 12.802], [0.165, 1.481, 14.828], [3.802, 1.978, 11.5], [3.617, 8.41, 12.858], [1.792, 2.91, 7.642], [9.182, 0.542, 5.994], [4.647, 5.807, 10.855], [7.685, 2.233, 9.46], [9.522, 5.233, 7.403], [6.193, 2.265, 10.159], [1.081, 1.662, 10.844], [10.381, 8.952, 8.739], [7.81, 1.194, 6.49], [5.103, 0.162, 6.526], [3.623, 8.076, 7.073], [-0.016, 3.953, 9.403], [8.855, 1.833, 10.512], [5.194, 0.178, 8.134], [0.514, 9.245, 5.47], [6.644, 5.122, 7.077], [0.252, 3.848, 5.578], [9.777, 5.136, 5.816], [2.628, 7.867, 14.038], [0.418, 6.528, 10.982], [8.309, 4.967, 5.094], [1.478, 9.02, 14.181], [4.988, 8.452, 21.864], [4.989, 5.733, 21.68], [1.491, 6.988, 23.262], [1.49, 5.734, 21.68], [4.725, 2.126, 18.458], [8.413, 0.24, 19.543], [4.986, 1.732, 23.253], [1.238, 4.672, 17.921], [3.236, 0.439, 23.618], [3.334, 7.144, 19.67], [6.737, 9.57, 22.15], [-0.262, 4.325, 22.167], [1.485, 3.207, 21.871], [5.161, 6.016, 19.495], [6.735, 2.879, 23.687], [8.485, 1.732, 23.256], [8.488, 3.21, 21.875], [8.24, 2.478, 14.318], [6.485, 2.929, 17.516], [5.123, 9.813, 17.96], [6.737, 8.134, 23.684], [1.481, 0.484, 21.666], [8.492, 5.738, 21.686], [8.485, 0.485, 21.667], [1.49, 8.454, 21.863], [9.921, 1.611, 19.429], [-0.264, 2.879, 23.689], [4.986, 0.481, 21.666], [6.138, 1.79, 16.026], [3.238, 4.322, 22.16], [1.605, 6.029, 19.56], [-0.285, 9.68, 19.991], [8.581, 5.34, 16.06], [3.239, 8.136, 23.682], [1.282, 0.476, 19.442], [6.599, 8.547, 17.362], [10.403, 10.18, 14.075], [9.161, 6.141, 17.786], [3.217, 10.193, 19.849], [4.989, 6.986, 23.262], [5.235, 4.686, 17.962], [4.951, 7.2, 17.621], [5.527, 6.11, 14.154], [6.735, 0.438, 23.623], [3.241, 5.691, 23.635], [6.823, 4.683, 20.047], [6.623, 4.431, 15.943], [-0.178, 4.132, 14.995], [3.239, 9.57, 22.146], [7.099, 1.588, 18.941], [1.588, 2.12, 18.358], [6.739, 5.691, 23.64], [6.901, 7.155, 19.257], [8.489, 8.457, 21.872], [1.561, 7.136, 17.767], [8.456, 5.937, 19.653], [4.988, 3.206, 21.868], [-0.254, 5.692, 23.643], [1.485, 1.732, 23.254], [-0.198, 7.008, 19.878], [5.157, 0.524, 19.5], [5.052, 5.888, 16.068], [6.706, 9.798, 20.118], [-0.26, 9.572, 22.148], [-0.267, 0.437, 23.623], [8.491, 6.989, 23.268], [-0.18, 3.273, 18.436], [6.738, 4.324, 22.165], [10.109, 4.412, 20.015], [3.236, 2.88, 23.684], [-0.257, 8.135, 23.682], [7.216, 6.906, 16.197], [3.436, 4.706, 16.023], [-0.238, 5.815, 13.263], [1.297, 9.824, 17.854], [5.024, 4.362, 11.638], [6.799, 0.536, 14.398], [8.621, 3.545, 17.368], [1.558, 5.886, 15.976], [6.276, 9.203, 15.545], [8.636, 9.594, 14.474], [7.266, 7.7, 14.061], [-0.306, 8.269, 18.084], [3.192, 4.583, 19.944], [3.258, 7.558, 15.528], [3.216, 8.623, 17.938], [8.329, 9.505, 17.898], [10.163, 3.007, 12.622], [6.53, 4.123, 13.825], [8.18, 5.443, 13.925], [3.217, 3.547, 17.955]]}, "notes_on_the_results": {"known_limit": "Where our DFT code holds a lanthanide's 4f shell in the core, it uses pslibrary's PAW files with an added f projector. That projector was set by agreement with VASP, so a repeat in VASP isn't wholly independent. "}, "run_times": ["melt and quench of 2 cells with the learned potential PET-MAD, 64 runs (164 atoms): 2,499 to 4,549 s each on 4 vCPUs (AMD EPYC, Intel Xeon).", "r²SCAN relaxation in our DFT code, 127 runs (164 atoms): 147 to 1,082 s each on 16 vCPUs (AMD EPYC, Intel Xeon).", "HSE06 single point in our DFT code, 4 runs (164 atoms): 562 to 1,181 s each on 16 vCPUs (AMD EPYC, Intel Xeon)."]}